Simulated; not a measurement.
{"formula": "CsCe2S6", "space_group": "Amm2", "property": "relaxed structure and formation energy", "method": {"name": "r²SCAN+rVV10", "program": "dft", "known_error": "On compounds with a large volume per atom in our tests, it missed measured formation enthalpies by 0.06 eV per atom and volumes by 1.7% on average. Its competing phases and elements may have used any of our builds. Put on one zero, their energies agreed within 0.13 meV per atom in nine of ten, but about one magnetic run in fifty ended in another state."}, "notes": ["A learned potential took the relaxation's first steps, and DFT finished it. No distortion of lower symmetry was looked for, except any that an order of spins or orbitals brings, so the crystal may be unstable against one.", "The hull is built from a list of measured and predicted phases of these elements, in the same method. Most of those were relaxed by a learned potential and then loosely by DFT, which in a few left the potential's cell as it was.", "The states at the Fermi level are averaged over about 0.1 eV.", "A label such as Ce1 counts that element's sites, in the structure's order.", "The formation energy is relative to bcc Cs, fcc Ce and orthorhombic S₈.", "Our list of phases has no other structure of this formula, so none was compared.", "r²SCAN leaves the 4f electron of trivalent Ce at the Fermi level, which can make an insulator a metal. A partly filled 4f shell has several states in r²SCAN, and a calculation can end in one that is up to 0.1 eV per atom above the lowest.", "r²SCAN+rVV10 can give a metal moments that are too large, or that the real one lacks, and can choose the wrong order.", "The moment on Ce is the spin alone, without the orbital moment, which opposes the spin and is usually larger."], "caution": "Some of these results are doubtful; see the notes after them.", "values": {"formation_energy_eV_per_atom": -1.72, "energy_above_hull_meV_per_atom": 0, "cohesive_energy_eV_per_atom": 4.82, "band_gap_eV": 0.0, "states_at_fermi_level_per_eV_per_atom": 0.53, "unenhanced_sommerfeld_coefficient_mJ_per_K2_per_mol_of_atoms": 1.24, "density_g_per_cm3": 4.0, "volume_Å3_per_atom": 27.91, "magnetic_order": "ferromagnetic", "kind_of_order_is_decided_in_this_method": false, "net_moment_μB_per_formula_unit": 1.0, "dimensions_of_bonding": 3, "is_polar": true, "nearest_neighbours_Å": {"S–S": 2.08, "Ce–S": 2.8, "Cs–S": 3.55}, "neighbours": {"Cs": "8 S (4 at 3.55 and 4 at 3.56 Å)", "Ce1 and Ce2": "8 S at 2.80 to 2.88 Å", "S1 and S2": "4 Ce at 2.80 to 2.84 Å", "S3 and S4": "1 S at 2.08 to 2.09 Å, 2 Ce at 2.88 Å and 2 Cs at 3.55 to 3.56 Å"}, "lowest_mixture_of_other_formulas": [{"formula": "Ce3S5", "space_group": "Pnma", "share_of_atoms": 0.444, "formation_energy_eV_per_atom": -2.321, "structure_is_by_analogy": true}, {"formula": "Cs2S5", "space_group": "P2_12_12_1", "share_of_atoms": 0.389, "formation_energy_eV_per_atom": -0.779, "structure_is_from": "the Materials Project"}, {"formula": "CeS2", "space_group": "P2_1/c", "share_of_atoms": 0.167, "formation_energy_eV_per_atom": -2.07, "structure_is_from": "the Materials Project"}], "energy_above_that_mixture_meV_per_atom": -41}, "structure": {"cell": {"a": 5.442, "b": 4.098, "c": 22.528}, "sites": [["Cs", "2a", 0, 0, 0], ["Ce", "2a", 0, 0, 0.1974], ["Ce", "2b", 0.5, 0, 0.8183], ["S", "2a", 0, 0, 0.7826], ["S", "2b", 0.5, 0, 0.2337], ["S", "4c", 0.1919, 0, 0.6206], ["S", "4c", 0.3089, 0, 0.3955]], "relaxed_in": "r²SCAN+rVV10", "before_relaxation": {"source": "a guess, made by putting other elements into another crystal's structure, and relaxing or resizing it with learned potentials", "space_group": "Amm2", "cell": {"a": 5.531, "b": 4.153, "c": 22.839}, "sites": [["Cs", "2a", 0, 0, 0], ["Ce", "2a", 0, 0, 0.1996], ["Ce", "2b", 0.5, 0, 0.8171], ["S", "2a", 0, 0, 0.7822], ["S", "2b", 0.5, 0, 0.2351], ["S", "4c", 0.1876, 0, 0.6229], ["S", "4c", 0.3128, 0, 0.3941]]}}, "notes_on_the_results": {"notes": ["Through its 8 S, each Ce shares faces with 2 Ce, edges with 4 Ce, and corners with 2 Ce. That count leaves out Cs.", "The relaxed crystal is itself among the listed phases, one built by analogy with a form of CsTh₂Te₆.", "The magnetic order is undecided, since the lowest states are too close to rank with confidence."]}, "run_times": {"relaxation_and_ground_state": ["The learned potential PET-MAD, first guess at the structure, which DFT may not use (9 atoms): 16 s on 4 vCPUs (Intel Xeon).", "r²SCAN+rVV10 single point, 2 runs (9 atoms): 23 s (200 k-points, light settings) and 26 s (48 k-points, spin-polarised) on 4 vCPUs (Intel Xeon).", "r²SCAN+rVV10 single point, 19 runs (spin-polarised): from 16 s (9 atoms, 336 k-points, light settings) to 7.2 min (36 atoms, 120 k-points) on 16 vCPUs (Intel Xeon), summing to 27 min.", "r²SCAN+rVV10 relaxation, 2 runs (spin-polarised): 36 s (9 atoms, 189 k-points, 6 steps) and 3.3 min (36 atoms, 18 k-points, 5 steps) on 16 vCPUs (Intel Xeon).", "r²SCAN+rVV10 single point, 2 runs (18 atoms, 100 k-points, spin-polarised, light settings): 2.3 to 2.6 min each on 16 vCPUs (Intel Xeon).", "r²SCAN+rVV10 single point with band energies, 2 runs (9 atoms, 480 k-points, spin-polarised): 27 s (bands at 186 k-points) and 59 s (bands at 31 k-points) on 16 vCPUs (Intel Xeon).", "Together these used 10 vCPU-hours."]}}